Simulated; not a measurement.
{"guest": "Ru", "face": "TiN(100)", "about": "Ru in place of Ti, from the face inwards. That bears on whether it gathers at the face of a growing film of TiN, or is buried in it.", "method": "Plane-wave PAW DFT in VASP 6.6.1, with its usual datasets at 450 eV. rev-vdW-DF2 made the structures, from the proposals of the learned potential PET-MAD. RPBE, BEEF-vdW and r²SCAN+rVV10 are single points on those, with all lengths scaled to each one's own lattice. The face is an ideal one, in a small cell with no other defect, and energies are electronic unless they say otherwise. The slab is Ti48N48, 10.6 Å thick with its lowest 32 atoms held, in a cell of 0.72 nm² by 24.1 Å. Its k-mesh is 3×3 for structures and 4×4 shifted for energies, which are extrapolated from a Gaussian smearing of 0.2 eV, and have a dipole correction. The slab's runs have no spin, and each state was tested for a magnet from one start in rev-vdW-DF2. Against rev-vdW-DF2's, lengths are +1.1% in RPBE, +0.6% in BEEF-vdW, +0.0% in r²SCAN+rVV10. The guest is counted from solid Ru, and the atom that it replaces from solid Ti, which needn't be in equilibrium with this compound.", "search": "One Ti atom was replaced in each of 3 of its planes. At each site, PET-MAD relaxed 32 starts up to 1.5 Å off the site, and DFT the lowest one or two that stayed within 2.4 Å of it and left the other atoms on theirs. Any structure in which whole planes of the film had slid was set aside, even if lower, since these values are for the unfaulted film. The guest may be lower between the atoms, on top of the face, or where a neighbour has filled the site, none of which is sought here, and nor is any barrier.", "known_errors": ["Our check against measurements, mostly quoted ones, had only lone atoms in pure metals, with no halogen and only two on a lattice site. It added the interstitials' zero-point energies. For the deepest H's energy against the enthalpy of solution in the bulk, in 14 cases (H), rev-vdW-DF2 was off by a mean 0.11 eV (24% of their mean size), and by 21% in the changes between them, which met our mark. The first figure is 42% in RPBE, 52% in BEEF-vdW and 23% in r²SCAN+rVV10. For the face's state against the deepest, beside the enthalpy of segregation, in 15 cases (C, S, Si and H), rev-vdW-DF2 was off by a mean 0.29 eV (23% of their mean size), and by 56% in the changes between them, which missed our mark. The first figure is 25% in RPBE, 25% in BEEF-vdW and 30% in r²SCAN+rVV10. Those on a lattice site were off by 0.70 eV (50%) and 0.75 eV (79%), against measurements that we had marked beforehand as weak.", "In random samples, the differences between a case's states and tops moved by a mean 0.01 eV (1% of their mean size) and at most 0.10 eV, in 174 cases, with two more k-points each way in rev-vdW-DF2. Lone atoms' formation energies then moved by a mean 0.01 eV (1% of their mean size) and at most 0.14 eV, in 171 cases. The Bader charges' grid wasn't tested.", "Our DFT code, a second code with its own datasets, differed on the energies between states and tops by a mean 0.02 eV (1% of their mean size) and at most 0.14 eV, in 122 cases, and in r²SCAN+rVV10 by a mean 0.02 eV (1% of their mean size) and at most 0.15 eV, in 122 cases. It didn't repeat the formation energies.", "On lattice sites, a larger slab moved those differences in rev-vdW-DF2 by a mean 0.11 eV (13% of their mean size) and at most 0.53 eV, in 18 cases, and the formation energies by a mean 0.09 eV (5% of their mean size) and at most 0.59 eV, in 20 cases.", "Between the atoms, a larger slab moved those differences in rev-vdW-DF2 by a mean 0.08 eV (4% of their mean size) and at most 0.37 eV, in 9 cases, and the formation energies by a mean 0.05 eV (4% of their mean size) and at most 0.20 eV, in 9 cases.", "With three times the starts, on the same potential, 1 of 119 states and 1 of 15 tops were new or over 0.05 eV lower."], "sites": [{"site_under_the_outermost_atoms_Å": 0.2, "the_guest_lies": "in the site", "formation_energy_eV": {"rev-vdW-DF2": 4.69, "RPBE": 4.45, "BEEF-vdW": 4.49, "r²SCAN+rVV10": 4.79, "range": "0.34 eV, 7% of their mean size", "signs": "agree"}, "energy_over_that_at_4.2_Å_eV": {"rev-vdW-DF2": -0.62, "RPBE": -0.64, "BEEF-vdW": -0.62, "r²SCAN+rVV10": -0.54, "range": "0.10 eV, 17% of their mean size", "signs": "agree"}, "in_rev-vdW-DF2": {"move_off_the_site_Å": 0.04, "height_over_the_clean_face's_outermost_atoms_Å": -0.13, "nearest_neighbours_Å": {"N": [2.13, 2.18, 2.18, 2.18, 2.18], "Ti": [2.89, 2.89, 2.89, 2.89, 2.97, 2.97, 2.97, 2.97]}, "bader_charge_e": 0.69, "largest_move_of_a_film_atom_Å": 0.13, "it_and_its_neighbours_Å": "Ru 0.00 0.00 -0.13; N 0.00 0.00 -2.26; N -2.17 0.00 0.02; N 0.00 2.17 0.02; N 0.00 -2.17 0.02; N 2.18 0.00 0.02; Ti -2.05 0.00 -2.17; Ti 0.00 2.05 -2.17; Ti 0.00 -2.05 -2.17; Ti 2.06 0.00 -2.17; Ti -2.10 2.10 -0.14; Ti -2.10 -2.10 -0.14; Ti 2.10 2.10 -0.15; Ti 2.10 -2.10 -0.15"}}, {"site_under_the_outermost_atoms_Å": 2.2, "the_guest_lies": "in the site", "formation_energy_eV": {"rev-vdW-DF2": 4.81, "RPBE": 4.6, "BEEF-vdW": 4.62, "r²SCAN+rVV10": 4.84, "range": "0.24 eV, 5% of their mean size", "signs": "agree"}, "energy_over_that_at_4.2_Å_eV": {"signs": "agree"}, "in_rev-vdW-DF2": {"move_off_the_site_Å": 0.16, "height_over_the_clean_face's_outermost_atoms_Å": -2.04, "nearest_neighbours_Å": {"N": [2.13, 2.13, 2.13, 2.13, 2.19, 2.24], "Ti": [2.82, 2.82, 2.82, 2.82, 3.03, 3.03, 3.03, 3.03]}, "bader_charge_e": 0.81, "largest_move_of_a_film_atom_Å": 0.2, "it_and_its_neighbours_Å": "Ru 0.00 0.00 -2.04; N -2.13 0.00 -2.12; N 0.00 -2.13 -2.12; N 0.00 2.13 -2.12; N 2.13 0.00 -2.12; N 0.00 0.00 -4.23; N 0.00 0.00 0.20; Ti -2.09 0.00 -0.15; Ti 2.09 0.00 -0.15; Ti 0.00 2.09 -0.15; Ti 0.00 -2.09 -0.15; Ti -2.14 2.14 -2.19; Ti 2.14 2.14 -2.19; Ti -2.14 -2.14 -2.19; Ti 2.14 -2.14 -2.19"}}, {"site_under_the_outermost_atoms_Å": 4.2, "the_guest_lies": "in the site", "formation_energy_eV": {"rev-vdW-DF2": 5.31, "RPBE": 5.09, "BEEF-vdW": 5.1, "r²SCAN+rVV10": 5.33, "range": "0.24 eV, 5% of their mean size", "signs": "agree"}, "in_rev-vdW-DF2": {"move_off_the_site_Å": 0.09, "height_over_the_clean_face's_outermost_atoms_Å": -4.34, "nearest_neighbours_Å": {"N": [2.09, 2.14, 2.14, 2.14, 2.14, 2.27], "Ti": [2.95, 2.95, 2.95, 2.95, 3.0, 3.0, 3.0, 3.0, 3.04, 3.04, 3.04, 3.04]}, "bader_charge_e": 0.89, "largest_move_of_a_film_atom_Å": 0.08, "it_and_its_neighbours_Å": "Ru 0.00 0.00 -4.34; N 0.00 0.00 -6.42; N 2.14 0.00 -4.28; N 0.00 2.14 -4.28; N 0.00 -2.14 -4.28; N -2.14 0.00 -4.28; N 0.00 0.00 -2.06; Ti 2.12 0.00 -6.38; Ti 0.00 2.12 -6.38; Ti 0.00 -2.12 -6.38; Ti -2.12 0.00 -6.38; Ti 2.12 2.12 -4.24; Ti 2.12 -2.12 -4.24; Ti -2.12 2.12 -4.24; Ti -2.12 -2.12 -4.24; Ti 2.14 0.00 -2.18; Ti 0.00 2.14 -2.18; Ti -2.14 0.00 -2.18; Ti 0.00 -2.14 -2.18"}}], "run_times": ["rev-vdW-DF2 single points on a crystal at several volumes in VASP, 3 runs (2 atoms): 370 to 539 s each on 16 vCPUs (AMD EPYC).", "RPBE single points on a crystal at several volumes in VASP, 3 runs (2 atoms): 38 to 63 s each on 16 vCPUs (AMD EPYC).", "BEEF-vdW single points on a crystal at several volumes in VASP, 3 runs (2 atoms): 384 to 542 s each on 16 vCPUs (AMD EPYC).", "r²SCAN+rVV10 single points on a crystal at several volumes in VASP, 3 runs (2 atoms): 128 to 160 s each on 16 vCPUs (AMD EPYC).", "a search with the learned potential PET-MAD, 4 runs (96 atoms): 50 to 106 s each on 16 vCPUs (AMD EPYC).", "rev-vdW-DF2 relaxation of a slab in VASP, with the learned potential PET-MAD choosing the steps, 5 runs (96 atoms): 1,357 to 4,215 s each on 16 vCPUs (AMD EPYC, Intel Xeon).", "rev-vdW-DF2 single point on a slab in VASP, with Bader's charges by critic2, 4 runs (96 atoms): 1,274 to 1,695 s each on 16 vCPUs (AMD EPYC, Intel Xeon).", "RPBE, BEEF-vdW and r²SCAN+rVV10 single points on a slab in VASP, 4 runs (96 atoms): 3,802 to 7,187 s each on 16 vCPUs (AMD EPYC).", "rev-vdW-DF2 test for spin in VASP, 4 runs (96 atoms): 4,248 to 24,282 s each on 16 vCPUs (AMD EPYC, Intel Xeon)."]}